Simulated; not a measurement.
{"material": "In(101) on TiO₂-ended BaTiO₃(001) (cubic perovskite structure)", "family": "metal films on oxides and halides", "design": {"metal": "In(101)", "substrate": "BaTiO3(001):TiO2"}, "interface": "In(101) on TiO₂-ended BaTiO₃(001) (cubic perovskite structure)", "metal_structure": "body-centred tetragonal", "model": "A clean film on a clean face, at 0 K. It is strained to a common cell with at least six of its atoms to a layer, and never to a smaller one or a multiple of that, even where the two lattices match, so it usually meets the face at many different sites. The work of adhesion is the work to part them, or twice the metal's surface energy if that is less. The contact angle follows from it by the Young–Dupré equation.", "method": "r²SCAN+rVV10 with PAW at 450 eV, in the DFT code. The learned potential PET-MAD searched for the face's reconstruction and the film's placing, and DFT relaxed the lowest that it found, with the ceramic's lower half held and the film's outer layers rigid. There is no dipole correction. Each material's crystal and surface energy, and an insulator's band edges, were calculated once beforehand, and aren't among this design's timed runs.", "check_against_measurements": {"summary": "The work of adhesion was compared with published wetting, mostly read at second hand (Harding 1970, Ogino 1973, Li 1992, Gladkikh 2015, and others). Nearly all is of liquid drops, whose works were divided by 0.78, the median ratio of the liquids' measured tensions to the calculated surface energies. On 46 pairs, changes were 0.73 J/m² off, against 0.84 for predicting none, but changes of substrate alone were no better than predicting none, and Fe, Co and Ni on silica came out about 1 J/m² too low. So the least change is supported only for a change of metal. A single contact angle, fitted to all pairs, does better, at 0.60. Pairs that reacted in the laboratory were left out, though some are allowed here, such as Ti on MgO. The angle was not scored, and the height and the barrier are unchecked. Three pairs that were found later, on Y₂O₃ and BaTiO₃, were missed by 0.4 to 0.6 J/m², and leave those figures nearly as they are. Only 16 of the listed crystals were compared, so the rest are unchecked, as are films of Sb, Bi and compounds.", "properties": {"work of adhesion": {"bar": "missed, with an error in a change of 0.73 J/m² where at most 0.45 was allowed, and 73% of signs right where 80% were needed", "least_change_taken_as_resolved": "0.8 J/m²"}}, "failed": {"a work of adhesion's change between two substrates": "an error in a change of 0.68 J/m², against a bar of 0.45 and 0.60 for predicting no change"}}, "warnings": ["A barrier below about 1 eV may be no barrier at all, since r²SCAN's Fermi level stops near its own conduction edge, which lies up to 0.8 eV below HSE06's.", "There is no Hubbard U, and no spin unless the metal is a magnet, so electrons that pass to the oxide's cations are poorly described."], "caution": "Some of these results are doubtful; see the notes after them.", "work_of_adhesion_J_per_m2": 0.87, "work_to_part_J_per_m2": 0.87, "work_to_part_before_sides_relax_J_per_m2": 1.13, "work_to_part_by_PET_MAD_J_per_m2": 0.56, "given_back_as_sides_relax_J_per_m2": {"film": 0.04, "ceramic": 0.23}, "contact_angle_degrees": 47, "metal_surface_energy_J_per_m2": 0.52, "ceramic_surface_energy_mean_of_both_faces_J_per_m2": 1.28, "first_layer_above_highest_ceramic_atom_angstrom": 2.47, "first_layer_to_nearest_ceramic_atom": {"In–Ba": {"least_angstrom": 4.65, "mean_angstrom": 4.86, "film_atoms": 9, "film_atoms_near_the_least": 9, "near_means_within_angstrom": 0.35}, "In–O": {"least_angstrom": 2.33, "mean_angstrom": 2.63, "film_atoms": 9, "film_atoms_near_the_least": 5, "near_means_within_angstrom": 0.35}, "In–Ti": {"least_angstrom": 3.13, "mean_angstrom": 3.23, "film_atoms": 9, "film_atoms_near_the_least": 9, "near_means_within_angstrom": 0.35}}, "in_the_top_angstrom_of_a_cell_of_the_bare_face": "2 O and 1 Ti", "area_angstrom2": 79.3, "film_principal_strains": [-0.0308, -0.043], "angle_as_laid_between_film_shortest_in_plane_bond_and_face_shortest_repeat_degrees": 45.0, "k_mesh": [5, 2, 1], "electron_barrier_with_HSE06_edges_eV": -0.03, "ceramic_HSE06_gap_on_its_mesh_eV": 3.25, "barrier_range_over_the_middle_atoms_eV": 0.52, "barrier_definition": "The bulk's HSE06 conduction edge, lined up on the electrostatic potential at the slab's middle atoms, less the slab's r²SCAN+rVV10 Fermi level. The range is the span of those atoms' line-ups. That span is between single sites of a thin, relaxed slab, and isn't the mean's error. In 173 test designs the innermost atoms alone moved the mean by at most about 0.25 eV.", "bulk_HSE06_and_r2SCAN_edges_seconds_on_16_CPUs": 14, "structure_relaxed_by_PET_MAD": {"cell_angstrom": [[3.982, 3.982, 0.0], [-7.965, 11.947, 0.0], [0.0, 0.0, 32.268]], "elements": ["Ba", "Ba", "Ba", "Ba", "Ba", "O", "O", "O", "O", "O", "Ti", "Ti", "Ti", "Ti", "Ti", "O", "O", "O", "O", "O", "O", "O", "O", "O", "O", "Ba", "Ba", "Ba", "Ba", "Ba", "O", "O", "O", "O", "O", "Ti", "Ti", "Ti", "Ti", "Ti", "O", "O", "O", "O", "O", "O", "O", "O", "O", "O", "Ba", "Ba", "Ba", "Ba", "Ba", "O", "O", "O", "O", "O", "Ti", "Ti", "Ti", "Ti", "Ti", "O", "O", "O", "O", "O", "O", "O", "O", "O", "O", "In", "In", "In", "In", "In", "In", "In", "In", "In", "In", "In", "In", "In", "In", "In", "In", "In", "In", "In", "In", "In", "In", "In", "In", "In", "In", "In", "In", "In", "In", "In", "In", "In", "In", "In", "In"], "positions_angstrom": [[-3.976, 7.972, 5.522], [-3.976, 11.954, 5.522], [0.006, 0.007, 5.522], [0.006, 3.989, 5.522], [0.006, 7.972, 5.522], [-1.995, 9.952, 5.5], [-5.978, 9.952, 5.5], [1.987, 1.987, 5.5], [1.987, 5.97, 5.5], [-1.995, 5.97, 5.5], [-1.978, 9.97, 7.386], [-5.96, 9.97, 7.386], [2.004, 2.006, 7.386], [2.004, 5.988, 7.386], [-1.978, 5.988, 7.386], [-3.99, 9.952, 7.413], [-3.99, 13.934, 7.413], [-0.008, 1.987, 7.413], [-0.008, 5.969, 7.413], [-0.008, 9.952, 7.413], [-1.995, 7.957, 7.413], [-1.995, 11.939, 7.413], [-5.978, 11.939, 7.413], [1.987, 3.974, 7.413], [-1.995, 3.974, 7.413], [-3.982, 7.965, 9.457], [-3.982, 11.947, 9.457], [0.0, 0.0, 9.457], [0.0, 3.982, 9.457], [0.0, 7.965, 9.457], [-1.991, 9.956, 9.457], [-5.974, 9.956, 9.457], [1.991, 1.991, 9.457], [1.991, 5.974, 9.457], [-1.991, 5.974, 9.457], [-2.038, 9.905, 11.373], [-6.019, 9.906, 11.379], [1.945, 1.94, 11.372], [1.938, 5.912, 11.37], [-2.039, 5.919, 11.378], [-3.939, 9.984, 11.456], [-3.939, 13.966, 11.481], [0.041, 2.015, 11.462], [0.041, 5.99, 11.454], [-3.942, 6.003, 11.478], [-1.967, 8.016, 11.454], [-1.965, 11.999, 11.483], [-5.948, 11.996, 11.459], [2.017, 4.023, 11.466], [-1.976, 4.031, 11.472], [-3.951, 7.973, 13.483], [-3.976, 11.92, 13.489], [-7.929, 11.95, 13.486], [-0.012, 3.948, 13.476], [-0.008, 7.945, 13.472], [-2.016, 9.954, 13.518], [-5.939, 10.019, 13.516], [1.964, 1.993, 13.513], [1.976, 5.981, 13.486], [-1.95, 6.037, 13.502], [-1.852, 9.939, 15.376], [-5.942, 9.837, 15.374], [-5.836, 13.947, 15.363], [1.987, 5.868, 15.332], [-1.984, 5.852, 15.364], [-4.078, 10.047, 15.647], [-4.006, 13.953, 15.443], [-0.17, 2.148, 15.634], [-0.017, 5.958, 15.61], [-0.011, 10.04, 15.43], [-1.982, 8.089, 15.646], [-2.002, 12.006, 15.438], [-6.092, 12.108, 15.656], [2.002, 4.012, 15.46], [-2.089, 4.078, 15.431], [-0.045, 14.099, 17.966], [-1.0, 11.067, 18.345], [2.045, 11.901, 17.981], [-2.331, 16.105, 17.959], [-3.35, 13.196, 18.331], [-4.316, 18.496, 17.914], [-1.465, 19.562, 18.288], [1.171, 8.674, 18.334], [-3.813, 21.64, 17.976], [-1.064, 11.073, 21.319], [-1.952, 7.994, 21.176], [1.193, 8.87, 21.336], [-3.277, 13.328, 21.317], [-0.182, 14.183, 21.178], [-5.519, 15.534, 21.309], [-2.384, 16.401, 21.179], [-7.704, 17.748, 21.18], [-4.594, 18.591, 21.092], [0.668, 12.869, 24.069], [-0.216, 9.772, 24.069], [2.881, 10.657, 24.069], [-1.544, 15.082, 24.069], [-2.429, 11.984, 24.069], [-3.756, 17.294, 24.069], [-4.641, 14.197, 24.069], [-5.969, 19.507, 24.069], [-6.854, 16.409, 24.069], [-1.23, 13.183, 26.768], [-2.115, 10.086, 26.768], [0.982, 10.97, 26.768], [-3.443, 15.395, 26.768], [-0.345, 16.28, 26.768], [-5.655, 17.608, 26.768], [-2.558, 18.493, 26.768], [0.097, 7.873, 26.768], [-4.77, 20.705, 26.768]]}, "structure_relaxed_by_DFT": {"cell_angstrom": [[3.982, 3.982, 0.0], [-7.965, 11.947, 0.0], [0.0, 0.0, 32.268]], "elements": ["Ba", "Ba", "Ba", "Ba", "Ba", "O", "O", "O", "O", "O", "Ti", "Ti", "Ti", "Ti", "Ti", "O", "O", "O", "O", "O", "O", "O", "O", "O", "O", "Ba", "Ba", "Ba", "Ba", "Ba", "O", "O", "O", "O", "O", "Ti", "Ti", "Ti", "Ti", "Ti", "O", "O", "O", "O", "O", "O", "O", "O", "O", "O", "Ba", "Ba", "Ba", "Ba", "Ba", "O", "O", "O", "O", "O", "Ti", "Ti", "Ti", "Ti", "Ti", "O", "O", "O", "O", "O", "O", "O", "O", "O", "O", "In", "In", "In", "In", "In", "In", "In", "In", "In", "In", "In", "In", "In", "In", "In", "In", "In", "In", "In", "In", "In", "In", "In", "In", "In", "In", "In", "In", "In", "In", "In", "In", "In", "In", "In", "In"], "positions_angstrom": [[-3.976, 7.972, 5.522], [-3.976, 11.954, 5.522], [0.006, 0.007, 5.522], [0.006, 3.989, 5.522], [0.006, 7.972, 5.522], [-1.995, 9.952, 5.5], [-5.978, 9.952, 5.5], [1.987, 1.987, 5.5], [1.987, 5.97, 5.5], [-1.995, 5.97, 5.5], [-1.978, 9.97, 7.386], [-5.96, 9.97, 7.386], [2.004, 2.006, 7.386], [2.004, 5.988, 7.386], [-1.978, 5.988, 7.386], [-3.99, 9.952, 7.413], [-3.99, 13.934, 7.413], [-0.008, 1.987, 7.413], [-0.008, 5.969, 7.413], [-0.008, 9.952, 7.413], [-1.995, 7.957, 7.413], [-1.995, 11.939, 7.413], [-5.978, 11.939, 7.413], [1.987, 3.974, 7.413], [-1.995, 3.974, 7.413], [-3.982, 7.965, 9.457], [-3.982, 11.947, 9.457], [0.0, 0.0, 9.457], [0.0, 3.982, 9.457], [0.0, 7.965, 9.457], [-1.991, 9.956, 9.457], [-5.974, 9.956, 9.457], [1.991, 1.991, 9.457], [1.991, 5.974, 9.457], [-1.991, 5.974, 9.457], [-1.985, 9.934, 11.369], [-5.964, 9.937, 11.37], [2.0, 1.972, 11.369], [1.995, 5.947, 11.366], [-1.985, 5.95, 11.371], [-3.986, 9.967, 11.445], [-3.985, 13.949, 11.465], [-0.005, 2.0, 11.453], [-0.001, 5.979, 11.447], [-3.986, 5.984, 11.464], [-1.993, 7.99, 11.444], [-1.993, 11.973, 11.467], [-5.974, 11.972, 11.449], [1.99, 4.002, 11.454], [-1.995, 4.006, 11.459], [-3.957, 7.971, 13.457], [-3.977, 11.933, 13.462], [-7.936, 11.954, 13.462], [-0.001, 3.964, 13.459], [-0.003, 7.948, 13.453], [-2.028, 9.96, 13.494], [-5.961, 10.014, 13.498], [1.96, 2.008, 13.499], [1.969, 5.985, 13.484], [-1.978, 6.024, 13.489], [-1.882, 9.941, 15.339], [-5.947, 9.86, 15.343], [-5.863, 13.937, 15.343], [2.011, 5.902, 15.326], [-1.98, 5.872, 15.337], [-4.064, 10.04, 15.578], [-4.017, 13.953, 15.436], [-0.124, 2.135, 15.571], [-0.048, 5.964, 15.551], [-0.037, 10.033, 15.42], [-2.001, 8.063, 15.574], [-2.01, 12.009, 15.423], [-6.08, 12.073, 15.583], [2.008, 4.031, 15.474], [-2.09, 4.061, 15.433], [-0.046, 14.12, 17.91], [-0.958, 11.086, 18.254], [2.049, 11.905, 17.916], [-2.347, 16.133, 17.912], [-3.353, 13.181, 18.24], [-4.33, 18.56, 17.905], [-1.437, 19.575, 18.142], [1.17, 8.689, 18.247], [-3.773, 21.673, 17.942], [-1.057, 11.049, 21.194], [-1.931, 7.955, 21.056], [1.191, 8.835, 21.186], [-3.268, 13.293, 21.18], [-0.16, 14.138, 21.051], [-5.511, 15.487, 21.144], [-2.368, 16.357, 21.053], [-7.69, 17.694, 21.055], [-4.594, 18.55, 21.023], [0.683, 12.858, 23.89], [-0.202, 9.76, 23.89], [2.895, 10.645, 23.89], [-1.53, 15.07, 23.89], [-2.415, 11.973, 23.89], [-3.742, 17.282, 23.89], [-4.627, 14.185, 23.89], [-5.954, 19.495, 23.89], [-6.84, 16.398, 23.89], [-1.216, 13.171, 26.589], [-2.101, 10.074, 26.589], [0.996, 10.959, 26.589], [-3.428, 15.384, 26.589], [-0.331, 16.268, 26.589], [-5.641, 17.596, 26.589], [-2.544, 18.481, 26.589], [0.111, 7.861, 26.589], [-4.756, 20.693, 26.589]]}, "notes_on_the_results": {"known_limit": "The work to part is the strained film's, while the metal's surface energy is the unstrained one. The contact angle, the cap on the work of adhesion and any interface energy therefore mix the two, and may be biased where the strain changes the film's area by over 5%, as it does in this cell. The size of that bias wasn't calculated. The size of a negative barrier is unsure. Such a value says only that this method finds no barrier, with r²SCAN+rVV10's Fermi level above even HSE06's bulk conduction edge. Electrons can then enter the ceramic and bend its bands over 1 to 3 nm, so the value depends on the depth at which it's read, which here is the middle of a thin slab. On TiO₂ and titanates, and less so on NaTaO₃ and WO₃, a negative value may come more from the line-up than from bending, as it depends on which atoms place the edge. Which atoms place the edge correctly wasn't established."}, "run_times": ["search of a film's placings with PET-MAD (111 atoms): 164 s on 16 vCPUs (AMD EPYC).", "r²SCAN+rVV10 relaxation of a slab, 5 runs (36 to 111 atoms): 85 to 480 s each on 16 vCPUs (AMD EPYC, Intel Xeon).", "r²SCAN+rVV10 levels of a slab (111 atoms): 68 s on 16 vCPUs (AMD EPYC)."]}